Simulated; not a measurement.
{"material": "amorphous Ta₀.₆La₀.₄O₂.₁ on GaN", "family": "amorphous insulators on GaN and silicon carbide", "design": {"channel": "GaN", "host": "Ta", "guest": "La", "share": 0.4, "nitrogen": 0}, "what": "one periodic stack of amorphous Ta₀.₆La₀.₄O₂.₁ and GaN(0001), with two interfaces", "formula": "Ga120La13Ta19H18N120O76", "method": "Quenched from the melt with the learned potential PET-MAD, and partly relaxed in r²SCAN with the channel's inner planes held. The barriers use this stack's line-up, HSE06 edges for the channel, and dielectric-dependent PBE0 edges for the vibrating glass. The channel is two mirrored halves, whose backs are capped with hydrogen and face each other across a gap.", "check_against_measurements": {"summary": "Barriers for holes were compared with 18 photoemission values from three groups, mostly of simple oxides on GaN. A change of insulator within one group's values was 0.63 eV off, against 1.03 eV for predicting no change, but among the metal oxides alone it was hardly better than predicting no change. Barriers for electrons failed the same check (1.6 eV off, no better than no change), and oxynitrides, the interface's own dipole and the other properties are unchecked.", "properties": {"barrier for holes": {"bar": "missed, with an error in a change of 0.63 eV, where 0.5 was allowed and predicting no change gives 1.03", "least_change_taken_as_resolved": "0.65 eV"}}, "failed": {"barrier for electrons": "an error in a change of 1.63 eV, against a bar of 0.50 and 1.60 for predicting no change"}}, "known_limit": "Against 12 measured cases on GaN and SiC, ten of this method's conduction edges were within about 0.8 eV, as often high as low. MgO's was about 3 eV too low, and that of an oxide of Al and Ti 1.5 eV too high. So a change in the barrier for electrons between insulators was no better than predicting none.", "caveats": ["By our own rule, a cell is partly crystallised if its cations' strongest Bragg peak is over half a perfect crystal's. Glassy ones have 0.15 to 0.4 of it, and some lie between.", "The hybrid's gaps of these glasses can miss those of real films by about 2 eV either way. Silica's is 9.9 eV against a measured 8.9 (Afanas'ev and Stesmans, 2000), and MgO's barriers on GaN are 2.3 eV for holes and 0.1 for electrons, against a measured 1.2 and 2.8 (Supardan and colleagues, 2019)."], "against_photoemission": "This very pair wasn't compared. In the check's Ta₂O₅ on GaN, the insulator's conduction edge over the channel's valence edge is 0.78 eV above one group's measured value, and the barrier for holes is 0.44 eV above one group's measured value. This design may miss by another amount.", "quench_ps": 13.8, "partly_crystallised": false, "strongest_bragg_peak_of_the_cations": 0.371, "barriers_ev": {"electrons": 1.401, "holes": 1.31}, "r2scan_gap_at_one_k_point_ev": 2.224, "largest_force_left_ev_angstrom": 0.126, "structure_from_learned_potential": {"lattice_angstrom": [[9.567, 5.524, 0.0], [-9.567, 5.524, 0.0], [0.0, 0.0, 46.443]], "sites_fractional": [["Ga", 0.9956, 0.4979, 0.6007], ["Ga", 0.1647, 0.8325, 0.6029], ["Ga", 0.9964, 0.9956, 0.6045], ["Ga", 0.1589, 0.328, 0.6044], ["Ga", 0.3298, 0.6615, 0.6034], ["Ga", 0.3309, 0.1636, 0.6034], ["Ga", 0.5008, 0.4986, 0.6045], ["Ga", 0.6636, 0.831, 0.6046], ["Ga", 0.4963, 0.9969, 0.6027], ["Ga", 0.6611, 0.3255, 0.6038], ["Ga", 0.8354, 0.6659, 0.6025], ["Ga", 0.8299, 0.1643, 0.6025], ["N", 0.1654, 0.6652, 0.5903], ["N", 0.331, 0.9976, 0.5892], ["N", 0.1627, 0.1634, 0.5911], ["N", 0.3298, 0.4932, 0.591], ["N", 0.4964, 0.8293, 0.5903], ["N", 0.497, 0.3316, 0.5906], ["N", 0.6671, 0.6663, 0.5905], ["N", 0.8301, 0.9968, 0.591], ["N", 0.6631, 0.162, 0.5892], ["N", 0.8268, 0.4948, 0.5896], ["N", 0.9995, 0.8327, 0.5891], ["N", 0.9961, 0.3306, 0.5889], ["Ga", 0.1672, 0.6672, 0.5479], ["Ga", 0.3332, 0.9998, 0.5477], ["Ga", 0.1661, 0.1662, 0.5486], ["Ga", 0.3329, 0.4986, 0.5485], ["Ga", 0.4999, 0.833, 0.5482], ["Ga", 0.4997, 0.3333, 0.5484], ["Ga", 0.6667, 0.6668, 0.5483], ["Ga", 0.8329, 0.9992, 0.5484], ["Ga", 0.6663, 0.1664, 0.5477], ["Ga", 0.8318, 0.4991, 0.5477], ["Ga", 0.0002, 0.8336, 0.5477], ["Ga", 0.9997, 0.3326, 0.5475], ["N", 0.0, 0.5, 0.5344], ["N", 0.1667, 0.8333, 0.5344], ["N", 0.0, 0.0, 0.5344], ["N", 0.1667, 0.3333, 0.5344], ["N", 0.3333, 0.6667, 0.5344], ["N", 0.3333, 0.1667, 0.5344], ["N", 0.5, 0.5, 0.5344], ["N", 0.6667, 0.8333, 0.5344], ["N", 0.5, 0.0, 0.5344], ["N", 0.6667, 0.3333, 0.5344], ["N", 0.8333, 0.6667, 0.5344], ["N", 0.8333, 0.1667, 0.5344], ["Ga", 0.0, 0.5, 0.4923], ["Ga", 0.1667, 0.8333, 0.4923], ["Ga", 0.0, 0.0, 0.4923], ["Ga", 0.1667, 0.3333, 0.4923], ["Ga", 0.3333, 0.6667, 0.4923], ["Ga", 0.3333, 0.1667, 0.4923], ["Ga", 0.5, 0.5, 0.4923], ["Ga", 0.6667, 0.8333, 0.4923], ["Ga", 0.5, 0.0, 0.4923], ["Ga", 0.6667, 0.3333, 0.4923], ["Ga", 0.8333, 0.6667, 0.4923], ["Ga", 0.8333, 0.1667, 0.4923], ["N", 0.1667, 0.6667, 0.4785], ["N", 0.3333, 1.0, 0.4785], ["N", 0.1667, 0.1667, 0.4785], ["N", 0.3333, 0.5, 0.4785], ["N", 0.5, 0.8333, 0.4785], ["N", 0.5, 0.3333, 0.4785], ["N", 0.6667, 0.6667, 0.4785], ["N", 0.8333, 1.0, 0.4785], ["N", 0.6667, 0.1667, 0.4785], ["N", 0.8333, 0.5, 0.4785], ["N", 0.0, 0.8333, 0.4785], ["N", 1.0, 0.3333, 0.4785], ["Ga", 0.1667, 0.6667, 0.4364], ["Ga", 0.3333, 1.0, 0.4364], ["Ga", 0.1667, 0.1667, 0.4364], ["Ga", 0.3333, 0.5, 0.4364], ["Ga", 0.5, 0.8333, 0.4364], ["Ga", 0.5, 0.3333, 0.4364], ["Ga", 0.6667, 0.6667, 0.4364], ["Ga", 0.8333, 1.0, 0.4364], ["Ga", 0.6667, 0.1667, 0.4364], ["Ga", 0.8333, 0.5, 0.4364], ["Ga", 0.0, 0.8333, 0.4364], ["Ga", 1.0, 0.3333, 0.4364], ["N", 0.0, 0.5, 0.4226], ["N", 0.1667, 0.8333, 0.4226], ["N", 0.0, 0.0, 0.4226], ["N", 0.1667, 0.3333, 0.4226], ["N", 0.3333, 0.6667, 0.4226], ["N", 0.3333, 0.1667, 0.4226], ["N", 0.5, 0.5, 0.4226], ["N", 0.6667, 0.8333, 0.4226], ["N", 0.5, 0.0, 0.4226], ["N", 0.6667, 0.3333, 0.4226], ["N", 0.8333, 0.6667, 0.4226], ["N", 0.8333, 0.1667, 0.4226], ["Ga", 0.0, 0.5, 0.3804], ["Ga", 0.1667, 0.8333, 0.3804], ["Ga", 0.0, 0.0, 0.3804], ["Ga", 0.1667, 0.3333, 0.3804], ["Ga", 0.3333, 0.6667, 0.3804], ["Ga", 0.3333, 0.1667, 0.3804], ["Ga", 0.5, 0.5, 0.3804], ["Ga", 0.6667, 0.8333, 0.3804], ["Ga", 0.5, 0.0, 0.3804], ["Ga", 0.6667, 0.3333, 0.3804], ["Ga", 0.8333, 0.6667, 0.3804], ["Ga", 0.8333, 0.1667, 0.3804], ["N", 0.1667, 0.6667, 0.3667], ["N", 0.3333, 1.0, 0.3667], ["N", 0.1667, 0.1667, 0.3667], ["N", 0.3333, 0.5, 0.3667], ["N", 0.5, 0.8333, 0.3667], ["N", 0.5, 0.3333, 0.3667], ["N", 0.6667, 0.6667, 0.3667], ["N", 0.8333, 1.0, 0.3667], ["N", 0.6667, 0.1667, 0.3667], ["N", 0.8333, 0.5, 0.3667], ["N", 0.0, 0.8333, 0.3667], ["N", 1.0, 0.3333, 0.3667], ["H", 0.3333, 1.0, 0.3447], ["H", 0.1667, 0.1667, 0.3447], ["H", 0.3333, 0.5, 0.3447], ["H", 0.5, 0.8333, 0.3447], ["H", 0.6667, 0.6667, 0.3447], ["H", 0.6667, 0.1667, 0.3447], ["H", 0.8333, 0.5, 0.3447], ["H", 0.0, 0.8333, 0.3447], ["H", 1.0, 0.3333, 0.3447], ["Ga", 0.0015, 0.5033, 0.0002], ["Ga", 0.163, 0.8353, 0.0019], ["Ga", 0.9974, 0.003, 0.001], ["Ga", 0.1663, 0.336, 0.9981], ["Ga", 0.3323, 0.6673, 0.0007], ["Ga", 0.3301, 0.166, 0.0027], ["Ga", 0.5021, 0.497, 0.9982], ["Ga", 0.6623, 0.8307, 0.9968], ["Ga", 0.5002, 0.9962, 0.0013], ["Ga", 0.6638, 0.3301, 0.0011], ["Ga", 0.8276, 0.6667, 0.001], ["Ga", 0.8353, 0.1714, 0.9988], ["N", 0.1655, 0.6698, 0.0142], ["N", 0.3325, 0.9985, 0.0143], ["N", 0.1644, 0.1689, 0.0139], ["N", 0.3345, 0.4989, 0.0128], ["N", 0.5005, 0.8321, 0.0141], ["N", 0.4988, 0.3319, 0.0145], ["N", 0.6631, 0.6672, 0.0135], ["N", 0.8283, 0.0002, 0.0124], ["N", 0.6672, 0.1656, 0.0139], ["N", 0.8308, 0.5001, 0.0129], ["N", 0.9953, 0.8335, 0.0144], ["N", 0.0007, 0.3357, 0.0137], ["Ga", 0.1668, 0.6668, 0.0562], ["Ga", 0.3337, 0.9997, 0.0564], ["Ga", 0.1661, 0.1676, 0.056], ["Ga", 0.3336, 0.4993, 0.0551], ["Ga", 0.5008, 0.833, 0.0558], ["Ga", 0.5003, 0.3342, 0.0562], ["Ga", 0.6655, 0.6671, 0.0555], ["Ga", 0.8316, 0.9996, 0.0551], ["Ga", 0.6674, 0.1665, 0.0559], ["Ga", 0.8333, 0.5001, 0.0557], ["Ga", 0.9992, 0.8334, 0.0563], ["Ga", 0.0004, 0.3333, 0.0556], ["N", 0.0, 0.5, 0.0697], ["N", 0.1667, 0.8333, 0.0697], ["N", 0.0, 0.0, 0.0697], ["N", 0.1667, 0.3333, 0.0697], ["N", 0.3333, 0.6667, 0.0697], ["N", 0.3333, 0.1667, 0.0697], ["N", 0.5, 0.5, 0.0697], ["N", 0.6667, 0.8333, 0.0697], ["N", 0.5, 0.0, 0.0697], ["N", 0.6667, 0.3333, 0.0697], ["N", 0.8333, 0.6667, 0.0697], ["N", 0.8333, 0.1667, 0.0697], ["Ga", 0.0, 0.5, 0.1118], ["Ga", 0.1667, 0.8333, 0.1118], ["Ga", 0.0, 0.0, 0.1118], ["Ga", 0.1667, 0.3333, 0.1118], ["Ga", 0.3333, 0.6667, 0.1118], ["Ga", 0.3333, 0.1667, 0.1118], ["Ga", 0.5, 0.5, 0.1118], ["Ga", 0.6667, 0.8333, 0.1118], ["Ga", 0.5, 0.0, 0.1118], ["Ga", 0.6667, 0.3333, 0.1118], ["Ga", 0.8333, 0.6667, 0.1118], ["Ga", 0.8333, 0.1667, 0.1118], ["N", 0.1667, 0.6667, 0.1256], ["N", 0.3333, 1.0, 0.1256], ["N", 0.1667, 0.1667, 0.1256], ["N", 0.3333, 0.5, 0.1256], ["N", 0.5, 0.8333, 0.1256], ["N", 0.5, 0.3333, 0.1256], ["N", 0.6667, 0.6667, 0.1256], ["N", 0.8333, 1.0, 0.1256], ["N", 0.6667, 0.1667, 0.1256], ["N", 0.8333, 0.5, 0.1256], ["N", 0.0, 0.8333, 0.1256], ["N", 1.0, 0.3333, 0.1256], ["Ga", 0.1667, 0.6667, 0.1678], ["Ga", 0.3333, 1.0, 0.1678], ["Ga", 0.1667, 0.1667, 0.1678], ["Ga", 0.3333, 0.5, 0.1678], ["Ga", 0.5, 0.8333, 0.1678], ["Ga", 0.5, 0.3333, 0.1678], ["Ga", 0.6667, 0.6667, 0.1678], ["Ga", 0.8333, 1.0, 0.1678], ["Ga", 0.6667, 0.1667, 0.1678], ["Ga", 0.8333, 0.5, 0.1678], ["Ga", 0.0, 0.8333, 0.1678], ["Ga", 1.0, 0.3333, 0.1678], ["N", 0.0, 0.5, 0.1815], ["N", 0.1667, 0.8333, 0.1815], ["N", 0.0, 0.0, 0.1815], ["N", 0.1667, 0.3333, 0.1815], ["N", 0.3333, 0.6667, 0.1815], ["N", 0.3333, 0.1667, 0.1815], ["N", 0.5, 0.5, 0.1815], ["N", 0.6667, 0.8333, 0.1815], ["N", 0.5, 0.0, 0.1815], ["N", 0.6667, 0.3333, 0.1815], ["N", 0.8333, 0.6667, 0.1815], ["N", 0.8333, 0.1667, 0.1815], ["Ga", 0.0, 0.5, 0.2237], ["Ga", 0.1667, 0.8333, 0.2237], ["Ga", 0.0, 0.0, 0.2237], ["Ga", 0.1667, 0.3333, 0.2237], ["Ga", 0.3333, 0.6667, 0.2237], ["Ga", 0.3333, 0.1667, 0.2237], ["Ga", 0.5, 0.5, 0.2237], ["Ga", 0.6667, 0.8333, 0.2237], ["Ga", 0.5, 0.0, 0.2237], ["Ga", 0.6667, 0.3333, 0.2237], ["Ga", 0.8333, 0.6667, 0.2237], ["Ga", 0.8333, 0.1667, 0.2237], ["N", 0.1667, 0.6667, 0.2375], ["N", 0.3333, 1.0, 0.2375], ["N", 0.1667, 0.1667, 0.2375], ["N", 0.3333, 0.5, 0.2375], ["N", 0.5, 0.8333, 0.2375], ["N", 0.5, 0.3333, 0.2375], ["N", 0.6667, 0.6667, 0.2375], ["N", 0.8333, 1.0, 0.2375], ["N", 0.6667, 0.1667, 0.2375], ["N", 0.8333, 0.5, 0.2375], ["N", 0.0, 0.8333, 0.2375], ["N", 1.0, 0.3333, 0.2375], ["H", 0.3333, 1.0, 0.2594], ["H", 0.1667, 0.1667, 0.2594], ["H", 0.3333, 0.5, 0.2594], ["H", 0.5, 0.8333, 0.2594], ["H", 0.6667, 0.6667, 0.2594], ["H", 0.6667, 0.1667, 0.2594], ["H", 0.8333, 0.5, 0.2594], ["H", 0.0, 0.8333, 0.2594], ["H", 1.0, 0.3333, 0.2594], ["O", 0.5053, 0.0054, 0.9609], ["O", 0.5417, 0.2798, 0.8573], ["O", 0.0601, 0.355, 0.7756], ["La", 0.6235, 0.9568, 0.8165], ["Ta", 0.4906, 0.6611, 0.6634], ["Ta", 0.9853, 0.3531, 0.6635], ["O", 0.9091, 0.1924, 0.8449], ["O", 0.1032, 0.3076, 0.6428], ["La", 0.1159, 0.3882, 0.8686], ["La", 0.7055, 0.0017, 0.9264], ["Ta", 0.9848, 0.8298, 0.6672], ["O", 0.2116, 0.6929, 0.7407], ["O", 0.0107, 0.5103, 0.9607], ["O", 0.3334, 0.01, 0.913], ["O", 0.1663, 0.8478, 0.6427], ["O", 0.3823, 0.5981, 0.8656], ["O", 0.8241, 0.6818, 0.9598], ["O", 0.8707, 0.6698, 0.6416], ["O", 0.4627, 0.8121, 0.907], ["Ta", 0.1715, 0.6569, 0.7028], ["Ta", 0.9962, 0.9965, 0.7888], ["O", 0.3814, 0.4379, 0.7579], ["O", 0.5253, 0.5228, 0.6445], ["La", 0.8848, 0.6829, 0.7434], ["La", 0.4906, 0.9089, 0.7257], ["La", 0.7137, 0.4888, 0.674], ["O", 0.6327, 0.5862, 0.7589], ["O", 0.5238, 0.4912, 0.9592], ["O", 0.9252, 0.5755, 0.7789], ["O", 0.1555, 0.3332, 0.9583], ["O", 0.6056, 0.1325, 0.9105], ["O", 0.1408, 0.9295, 0.7745], ["Ta", 0.4685, 0.1163, 0.8814], ["Ta", 0.9921, 0.3613, 0.9349], ["La", 0.1767, 0.1792, 0.9257], ["O", 0.5462, 0.8083, 0.7648], ["O", 0.8191, 0.1758, 0.6426], ["O", 0.7406, 0.2437, 0.8058], ["Ta", 0.3659, 0.2766, 0.8456], ["La", 0.2189, 0.7336, 0.928], ["O", 0.3312, 0.6766, 0.9618], ["O", 0.6483, 0.8259, 0.9571], ["O", 0.8769, 0.3903, 0.9102], ["O", 0.7038, 0.4462, 0.7251], ["O", 0.1626, 0.1672, 0.7701], ["O", 0.6318, 0.8127, 0.6444], ["O", 0.6245, 0.8309, 0.8598], ["O", 0.9985, 0.9983, 0.961], ["O", 0.3953, 0.7992, 0.8241], ["Ta", 0.4049, 0.7794, 0.8668], ["O", 0.6394, 0.3048, 0.961], ["O", 0.1566, 0.9643, 0.6892], ["O", 0.8139, 0.3113, 0.6858], ["O", 0.0105, 0.6616, 0.6957], ["O", 0.3378, 0.6408, 0.6432], ["O", 0.4633, 0.7041, 0.7005], ["Ta", 0.5256, 0.4141, 0.7346], ["O", 0.6152, 0.7161, 0.8122], ["O", 0.0339, 0.7017, 0.8296], ["O", 0.4863, 0.1154, 0.6905], ["O", 0.0091, 0.9624, 0.8261], ["Ta", 0.3235, 0.0878, 0.7732], ["O", 0.1376, 0.8446, 0.9612], ["O", 0.4905, 0.2768, 0.9124], ["La", 0.7224, 0.4815, 0.9245], ["O", 0.2277, 0.7514, 0.8748], ["O", 0.8835, 0.0872, 0.7908], ["O", 0.3269, 0.1385, 0.6426], ["Ta", 0.9812, 0.832, 0.9414], ["O", 0.863, 0.845, 0.7696], ["O", 0.4117, 0.2166, 0.7419], ["O", 0.4981, 0.4601, 0.699], ["O", 0.9713, 0.9568, 0.6436], ["O", 0.5032, 0.4691, 0.8364], ["Ta", 0.2212, 0.3556, 0.784], ["O", 0.1198, 0.4687, 0.6923], ["O", 0.2931, 0.0804, 0.8603], ["O", 0.3232, 0.5616, 0.7932], ["O", 0.8391, 0.7564, 0.6933], ["O", 0.4222, 0.9953, 0.77], ["O", 0.9882, 0.4876, 0.6408], ["O", 0.1675, 0.5008, 0.9136], ["Ta", 0.3174, 0.004, 0.6675], ["O", 0.849, 0.1972, 0.9586], ["O", 0.6505, 0.3045, 0.6431], ["O", 0.5143, 0.0017, 0.8595], ["La", 0.8201, 0.5131, 0.822], ["O", 0.9801, 0.7051, 0.9125], ["Ta", 0.6061, 0.6469, 0.8582], ["Ta", 0.655, 0.1423, 0.6687], ["La", 0.1698, 0.6771, 0.7972], ["O", 0.0219, 0.4532, 0.8245], ["O", 0.3744, 0.1966, 0.8061], ["La", 0.0561, 0.8478, 0.8653], ["O", 0.668, 0.0211, 0.6934], ["O", 0.3108, 0.8279, 0.6875], ["O", 0.2747, 0.3021, 0.8773], ["O", 0.2151, 0.3063, 0.8227], ["O", 0.4945, 0.0086, 0.6426], ["O", 0.008, 0.9495, 0.9083], ["O", 0.0015, 0.2243, 0.9083], ["La", 0.4399, 0.5973, 0.9318], ["Ta", 0.5142, 0.6427, 0.7797], ["O", 0.7845, 0.673, 0.8514], ["Ta", 0.4785, 0.1474, 0.9429], ["Ta", 0.9142, 0.265, 0.8095], ["O", 0.3302, 0.153, 0.9626], ["O", 0.6078, 0.5972, 0.8967]]}, "structure_after_r2scan": {"lattice_angstrom": [[9.567, 5.524, 0.0], [-9.567, 5.524, 0.0], [0.0, 0.0, 46.443]], "sites_fractional": [["Ga", 0.9987, 0.4993, 0.6013], ["Ga", 0.17, 0.8355, 0.6035], ["Ga", 0.9995, 0.9966, 0.6052], ["Ga", 0.162, 0.3291, 0.6048], ["Ga", 0.332, 0.6604, 0.6041], ["Ga", 0.3339, 0.166, 0.6035], ["Ga", 0.5012, 0.4974, 0.6042], ["Ga", 0.664, 0.8287, 0.6067], ["Ga", 0.4995, 0.9988, 0.6033], ["Ga", 0.6643, 0.3272, 0.6034], ["Ga", 0.8405, 0.6689, 0.6026], ["Ga", 0.8332, 0.1656, 0.603], ["N", 0.1688, 0.6669, 0.5906], ["N", 0.3351, 0.0001, 0.5894], ["N", 0.1646, 0.1642, 0.5912], ["N", 0.3317, 0.4937, 0.5906], ["N", 0.4991, 0.8297, 0.5913], ["N", 0.5001, 0.3323, 0.5901], ["N", 0.6698, 0.6671, 0.5911], ["N", 0.8307, 0.9954, 0.592], ["N", 0.6664, 0.1629, 0.5893], ["N", 0.8306, 0.4971, 0.5896], ["N", 0.0044, 0.8351, 0.5892], ["N", 0.9987, 0.3318, 0.5891], ["Ga", 0.1676, 0.6675, 0.5482], ["Ga", 0.3337, 0.0002, 0.5479], ["Ga", 0.1662, 0.1663, 0.5488], ["Ga", 0.3328, 0.4986, 0.5485], ["Ga", 0.5003, 0.833, 0.5488], ["Ga", 0.5, 0.3334, 0.5482], ["Ga", 0.6671, 0.6672, 0.5487], ["Ga", 0.8327, 0.9987, 0.549], ["Ga", 0.6666, 0.1663, 0.5478], ["Ga", 0.8324, 0.4994, 0.5478], ["Ga", 0.001, 0.8341, 0.5479], ["Ga", 0.0001, 0.3328, 0.5477], ["N", 0.0, 0.5, 0.5344], ["N", 0.1667, 0.8333, 0.5344], ["N", 0.0, 0.0, 0.5344], ["N", 0.1667, 0.3333, 0.5344], ["N", 0.3333, 0.6667, 0.5344], ["N", 0.3333, 0.1667, 0.5344], ["N", 0.5, 0.5, 0.5344], ["N", 0.6667, 0.8333, 0.5344], ["N", 0.5, 0.0, 0.5344], ["N", 0.6667, 0.3333, 0.5344], ["N", 0.8333, 0.6667, 0.5344], ["N", 0.8333, 0.1667, 0.5344], ["Ga", 0.0, 0.5, 0.4923], ["Ga", 0.1667, 0.8333, 0.4923], ["Ga", 0.0, 0.0, 0.4923], ["Ga", 0.1667, 0.3333, 0.4923], ["Ga", 0.3333, 0.6667, 0.4923], ["Ga", 0.3333, 0.1667, 0.4923], ["Ga", 0.5, 0.5, 0.4923], ["Ga", 0.6667, 0.8333, 0.4923], ["Ga", 0.5, 0.0, 0.4923], ["Ga", 0.6667, 0.3333, 0.4923], ["Ga", 0.8333, 0.6667, 0.4923], ["Ga", 0.8333, 0.1667, 0.4923], ["N", 0.1667, 0.6667, 0.4785], ["N", 0.3333, 1.0, 0.4785], ["N", 0.1667, 0.1667, 0.4785], ["N", 0.3333, 0.5, 0.4785], ["N", 0.5, 0.8333, 0.4785], ["N", 0.5, 0.3333, 0.4785], ["N", 0.6667, 0.6667, 0.4785], ["N", 0.8333, 1.0, 0.4785], ["N", 0.6667, 0.1667, 0.4785], ["N", 0.8333, 0.5, 0.4785], ["N", 0.0, 0.8333, 0.4785], ["N", 1.0, 0.3333, 0.4785], ["Ga", 0.1667, 0.6667, 0.4364], ["Ga", 0.3333, 1.0, 0.4364], ["Ga", 0.1667, 0.1667, 0.4364], ["Ga", 0.3333, 0.5, 0.4364], ["Ga", 0.5, 0.8333, 0.4364], ["Ga", 0.5, 0.3333, 0.4364], ["Ga", 0.6667, 0.6667, 0.4364], ["Ga", 0.8333, 1.0, 0.4364], ["Ga", 0.6667, 0.1667, 0.4364], ["Ga", 0.8333, 0.5, 0.4364], ["Ga", 0.0, 0.8333, 0.4364], ["Ga", 1.0, 0.3333, 0.4364], ["N", 0.0, 0.5, 0.4226], ["N", 0.1667, 0.8333, 0.4226], ["N", 0.0, 0.0, 0.4226], ["N", 0.1667, 0.3333, 0.4226], ["N", 0.3333, 0.6667, 0.4226], ["N", 0.3333, 0.1667, 0.4226], ["N", 0.5, 0.5, 0.4226], ["N", 0.6667, 0.8333, 0.4226], ["N", 0.5, 0.0, 0.4226], ["N", 0.6667, 0.3333, 0.4226], ["N", 0.8333, 0.6667, 0.4226], ["N", 0.8333, 0.1667, 0.4226], ["Ga", 0.0, 0.5, 0.3804], ["Ga", 0.1667, 0.8333, 0.3804], ["Ga", 0.0, 0.0, 0.3804], ["Ga", 0.1667, 0.3333, 0.3804], ["Ga", 0.3333, 0.6667, 0.3804], ["Ga", 0.3333, 0.1667, 0.3804], ["Ga", 0.5, 0.5, 0.3804], ["Ga", 0.6667, 0.8333, 0.3804], ["Ga", 0.5, 0.0, 0.3804], ["Ga", 0.6667, 0.3333, 0.3804], ["Ga", 0.8333, 0.6667, 0.3804], ["Ga", 0.8333, 0.1667, 0.3804], ["N", 0.1667, 0.6667, 0.3667], ["N", 0.3333, 1.0, 0.3667], ["N", 0.1667, 0.1667, 0.3667], ["N", 0.3333, 0.5, 0.3667], ["N", 0.5, 0.8333, 0.3667], ["N", 0.5, 0.3333, 0.3667], ["N", 0.6667, 0.6667, 0.3667], ["N", 0.8333, 1.0, 0.3667], ["N", 0.6667, 0.1667, 0.3667], ["N", 0.8333, 0.5, 0.3667], ["N", 0.0, 0.8333, 0.3667], ["N", 1.0, 0.3333, 0.3667], ["H", 0.3333, 1.0, 0.3447], ["H", 0.1667, 0.1667, 0.3447], ["H", 0.3333, 0.5, 0.3447], ["H", 0.5, 0.8333, 0.3447], ["H", 0.6667, 0.6667, 0.3447], ["H", 0.6667, 0.1667, 0.3447], ["H", 0.8333, 0.5, 0.3447], ["H", 0.0, 0.8333, 0.3447], ["H", 1.0, 0.3333, 0.3447], ["Ga", 0.0034, 0.5047, 0.0003], ["Ga", 0.165, 0.8368, 0.002], ["Ga", 0.9998, 0.0045, 0.0008], ["Ga", 0.1677, 0.3373, 0.9985], ["Ga", 0.3351, 0.669, 0.0003], ["Ga", 0.3328, 0.1685, 0.0028], ["Ga", 0.5014, 0.4993, 0.9988], ["Ga", 0.6655, 0.8344, 0.9967], ["Ga", 0.5019, 0.9989, 0.0015], ["Ga", 0.666, 0.3332, 0.0015], ["Ga", 0.8294, 0.6688, 0.0006], ["Ga", 0.8375, 0.1737, 0.9985], ["N", 0.1682, 0.6715, 0.0141], ["N", 0.334, 0.0004, 0.0145], ["N", 0.1665, 0.1703, 0.014], ["N", 0.3345, 0.5006, 0.0133], ["N", 0.5028, 0.8345, 0.0141], ["N", 0.5008, 0.3345, 0.0148], ["N", 0.6653, 0.6697, 0.0133], ["N", 0.8316, 0.0032, 0.0125], ["N", 0.6696, 0.1682, 0.014], ["N", 0.8335, 0.5029, 0.0131], ["N", 0.9972, 0.8349, 0.0144], ["N", 0.0021, 0.3373, 0.0138], ["Ga", 0.1672, 0.6671, 0.056], ["Ga", 0.3338, 0.9999, 0.0564], ["Ga", 0.1662, 0.1677, 0.056], ["Ga", 0.3334, 0.4996, 0.0552], ["Ga", 0.501, 0.8332, 0.0557], ["Ga", 0.5004, 0.3345, 0.0563], ["Ga", 0.6659, 0.6675, 0.0553], ["Ga", 0.832, 0.0001, 0.0549], ["Ga", 0.6678, 0.1668, 0.0558], ["Ga", 0.8336, 0.5007, 0.0557], ["Ga", 0.9992, 0.8335, 0.0562], ["Ga", 0.0004, 0.3333, 0.0555], ["N", 0.0, 0.5, 0.0697], ["N", 0.1667, 0.8333, 0.0697], ["N", 0.0, 0.0, 0.0697], ["N", 0.1667, 0.3333, 0.0697], ["N", 0.3333, 0.6667, 0.0697], ["N", 0.3333, 0.1667, 0.0697], ["N", 0.5, 0.5, 0.0697], ["N", 0.6667, 0.8333, 0.0697], ["N", 0.5, 0.0, 0.0697], ["N", 0.6667, 0.3333, 0.0697], ["N", 0.8333, 0.6667, 0.0697], ["N", 0.8333, 0.1667, 0.0697], ["Ga", 0.0, 0.5, 0.1118], ["Ga", 0.1667, 0.8333, 0.1118], ["Ga", 0.0, 0.0, 0.1118], ["Ga", 0.1667, 0.3333, 0.1118], ["Ga", 0.3333, 0.6667, 0.1118], ["Ga", 0.3333, 0.1667, 0.1118], ["Ga", 0.5, 0.5, 0.1118], ["Ga", 0.6667, 0.8333, 0.1118], ["Ga", 0.5, 0.0, 0.1118], ["Ga", 0.6667, 0.3333, 0.1118], ["Ga", 0.8333, 0.6667, 0.1118], ["Ga", 0.8333, 0.1667, 0.1118], ["N", 0.1667, 0.6667, 0.1256], ["N", 0.3333, 1.0, 0.1256], ["N", 0.1667, 0.1667, 0.1256], ["N", 0.3333, 0.5, 0.1256], ["N", 0.5, 0.8333, 0.1256], ["N", 0.5, 0.3333, 0.1256], ["N", 0.6667, 0.6667, 0.1256], ["N", 0.8333, 1.0, 0.1256], ["N", 0.6667, 0.1667, 0.1256], ["N", 0.8333, 0.5, 0.1256], ["N", 0.0, 0.8333, 0.1256], ["N", 1.0, 0.3333, 0.1256], ["Ga", 0.1667, 0.6667, 0.1678], ["Ga", 0.3333, 1.0, 0.1678], ["Ga", 0.1667, 0.1667, 0.1678], ["Ga", 0.3333, 0.5, 0.1678], ["Ga", 0.5, 0.8333, 0.1678], ["Ga", 0.5, 0.3333, 0.1678], ["Ga", 0.6667, 0.6667, 0.1678], ["Ga", 0.8333, 1.0, 0.1678], ["Ga", 0.6667, 0.1667, 0.1678], ["Ga", 0.8333, 0.5, 0.1678], ["Ga", 0.0, 0.8333, 0.1678], ["Ga", 1.0, 0.3333, 0.1678], ["N", 0.0, 0.5, 0.1815], ["N", 0.1667, 0.8333, 0.1815], ["N", 0.0, 0.0, 0.1815], ["N", 0.1667, 0.3333, 0.1815], ["N", 0.3333, 0.6667, 0.1815], ["N", 0.3333, 0.1667, 0.1815], ["N", 0.5, 0.5, 0.1815], ["N", 0.6667, 0.8333, 0.1815], ["N", 0.5, 0.0, 0.1815], ["N", 0.6667, 0.3333, 0.1815], ["N", 0.8333, 0.6667, 0.1815], ["N", 0.8333, 0.1667, 0.1815], ["Ga", 0.0, 0.5, 0.2237], ["Ga", 0.1667, 0.8333, 0.2237], ["Ga", 0.0, 0.0, 0.2237], ["Ga", 0.1667, 0.3333, 0.2237], ["Ga", 0.3333, 0.6667, 0.2237], ["Ga", 0.3333, 0.1667, 0.2237], ["Ga", 0.5, 0.5, 0.2237], ["Ga", 0.6667, 0.8333, 0.2237], ["Ga", 0.5, 0.0, 0.2237], ["Ga", 0.6667, 0.3333, 0.2237], ["Ga", 0.8333, 0.6667, 0.2237], ["Ga", 0.8333, 0.1667, 0.2237], ["N", 0.1667, 0.6667, 0.2375], ["N", 0.3333, 1.0, 0.2375], ["N", 0.1667, 0.1667, 0.2375], ["N", 0.3333, 0.5, 0.2375], ["N", 0.5, 0.8333, 0.2375], ["N", 0.5, 0.3333, 0.2375], ["N", 0.6667, 0.6667, 0.2375], ["N", 0.8333, 1.0, 0.2375], ["N", 0.6667, 0.1667, 0.2375], ["N", 0.8333, 0.5, 0.2375], ["N", 0.0, 0.8333, 0.2375], ["N", 1.0, 0.3333, 0.2375], ["H", 0.3333, 1.0, 0.2594], ["H", 0.1667, 0.1667, 0.2594], ["H", 0.3333, 0.5, 0.2594], ["H", 0.5, 0.8333, 0.2594], ["H", 0.6667, 0.6667, 0.2594], ["H", 0.6667, 0.1667, 0.2594], ["H", 0.8333, 0.5, 0.2594], ["H", 0.0, 0.8333, 0.2594], ["H", 1.0, 0.3333, 0.2594], ["O", 0.5066, 0.0108, 0.9615], ["O", 0.5637, 0.3006, 0.8585], ["O", 0.0905, 0.3871, 0.7765], ["La", 0.6479, 0.9812, 0.8176], ["Ta", 0.4846, 0.6436, 0.6656], ["Ta", 0.9957, 0.36, 0.664], ["O", 0.9307, 0.202, 0.8438], ["O", 0.1133, 0.3144, 0.6433], ["La", 0.133, 0.4007, 0.8688], ["La", 0.7148, 0.0076, 0.9248], ["Ta", 0.0072, 0.8372, 0.6678], ["O", 0.2178, 0.7013, 0.7414], ["O", 0.0151, 0.5102, 0.961], ["O", 0.3441, 0.0236, 0.9127], ["O", 0.1856, 0.8596, 0.6432], ["O", 0.4069, 0.6175, 0.8667], ["O", 0.8315, 0.6835, 0.9595], ["O", 0.8855, 0.6775, 0.6414], ["O", 0.4759, 0.8268, 0.9076], ["Ta", 0.2102, 0.6693, 0.7029], ["Ta", 0.0283, 0.0154, 0.7864], ["O", 0.4047, 0.4752, 0.7563], ["O", 0.516, 0.5097, 0.644], ["La", 0.9283, 0.7, 0.7412], ["La", 0.5083, 0.9349, 0.7267], ["La", 0.7312, 0.501, 0.6721], ["O", 0.6593, 0.6032, 0.7617], ["O", 0.5137, 0.4937, 0.96], ["O", 0.9467, 0.5878, 0.7791], ["O", 0.1558, 0.332, 0.9589], ["O", 0.6168, 0.145, 0.9117], ["O", 0.1797, 0.9606, 0.7735], ["Ta", 0.4845, 0.1339, 0.8815], ["Ta", 0.0048, 0.3652, 0.9351], ["La", 0.189, 0.185, 0.9254], ["O", 0.5651, 0.8286, 0.765], ["O", 0.8276, 0.1802, 0.643], ["O", 0.7604, 0.2495, 0.8058], ["Ta", 0.3888, 0.299, 0.8456], ["La", 0.2341, 0.7445, 0.9278], ["O", 0.3407, 0.6795, 0.9616], ["O", 0.6617, 0.8382, 0.9571], ["O", 0.8904, 0.396, 0.9098], ["O", 0.7242, 0.4752, 0.7229], ["O", 0.1964, 0.1953, 0.7695], ["O", 0.6274, 0.7964, 0.6471], ["O", 0.6469, 0.8515, 0.8616], ["O", 0.0072, 0.9995, 0.9611], ["O", 0.4179, 0.8215, 0.8244], ["Ta", 0.4247, 0.7969, 0.8668], ["O", 0.6464, 0.3144, 0.9615], ["O", 0.1716, 0.9845, 0.689], ["O", 0.8221, 0.3204, 0.6857], ["O", 0.0524, 0.687, 0.6928], ["O", 0.3383, 0.6296, 0.6435], ["O", 0.4095, 0.6868, 0.6998], ["Ta", 0.5527, 0.4573, 0.7332], ["O", 0.6444, 0.7447, 0.8131], ["O", 0.0529, 0.7125, 0.8297], ["O", 0.5044, 0.1379, 0.6904], ["O", 0.0349, 0.9779, 0.8237], ["Ta", 0.3578, 0.1257, 0.7715], ["O", 0.142, 0.8439, 0.9614], ["O", 0.5019, 0.2884, 0.9128], ["La", 0.7431, 0.4857, 0.923], ["O", 0.2458, 0.7639, 0.8748], ["O", 0.9197, 0.111, 0.7892], ["O", 0.3396, 0.1532, 0.6426], ["Ta", 0.9891, 0.8345, 0.9408], ["O", 0.9002, 0.8636, 0.7664], ["O", 0.4438, 0.2617, 0.7408], ["O", 0.5333, 0.5276, 0.6982], ["O", 0.985, 0.9608, 0.6441], ["O", 0.5299, 0.4918, 0.8366], ["Ta", 0.2491, 0.3814, 0.7835], ["O", 0.1208, 0.47, 0.6936], ["O", 0.3133, 0.102, 0.8597], ["O", 0.3543, 0.5815, 0.7968], ["O", 0.8637, 0.7647, 0.6943], ["O", 0.463, 0.0393, 0.7676], ["O", 0.9966, 0.4934, 0.6413], ["O", 0.1808, 0.5078, 0.9142], ["Ta", 0.3334, 0.0205, 0.668], ["O", 0.8559, 0.2004, 0.9584], ["O", 0.6616, 0.3117, 0.6426], ["O", 0.5356, 0.0191, 0.8607], ["La", 0.8378, 0.5305, 0.8213], ["O", 0.9899, 0.7095, 0.912], ["Ta", 0.6315, 0.6684, 0.8584], ["Ta", 0.6666, 0.1527, 0.6685], ["La", 0.1879, 0.6839, 0.7975], ["O", 0.0395, 0.4657, 0.826], ["O", 0.408, 0.2234, 0.8057], ["La", 0.0738, 0.864, 0.8642], ["O", 0.6788, 0.0306, 0.6936], ["O", 0.3308, 0.8618, 0.691], ["O", 0.2993, 0.324, 0.8777], ["O", 0.242, 0.326, 0.8223], ["O", 0.5038, 0.0165, 0.6431], ["O", 0.0258, 0.9584, 0.9082], ["O", 0.0141, 0.2309, 0.908], ["La", 0.4531, 0.605, 0.9299], ["Ta", 0.5406, 0.6671, 0.7809], ["O", 0.8099, 0.6929, 0.8517], ["Ta", 0.4876, 0.1561, 0.9431], ["Ta", 0.9383, 0.2804, 0.8089], ["O", 0.3376, 0.1592, 0.963], ["O", 0.6351, 0.6177, 0.8968]]}, "definitions": "The barrier for holes is the channel's valence edge less the insulator's, and that for electrons is the insulator's conduction edge less the channel's. By our own rule, the glass's valence edge passes over one filled level for every 20 anions, which in oxides usually puts it 0.2 to 0.7 eV under the highest, and with nitrogen can put it further. Its conduction edge passes over up to as many empty levels that are spread over fewer than ten atoms.", "run_times": ["r²SCAN and HSE06 on the channel's crystal (4 atoms): 11 s on 16 vCPUs (Intel Xeon).", "melt, quench and vibrations of the glass with PET-MAD, 6 runs (93 atoms): 1,301 to 1,402 s each on 4 vCPUs (AMD EPYC).", "r²SCAN relaxation of the glass in the DFT code, 6 runs (93 atoms): 274 to 782 s each on 16 vCPUs (AMD EPYC, Intel Xeon).", "levels of the glass in the DFT code, once with HSE06 and twice with dielectric-dependent PBE0, 6 runs (93 atoms): 253 to 1,895 s each on 16 vCPUs (AMD EPYC, Intel Xeon).", "melt and quench of the insulator on the channel with PET-MAD, 10 runs (276 atoms): 1,216 to 1,823 s each on 16 vCPUs (AMD EPYC).", "r²SCAN relaxation of the stack in the DFT code, 10 runs (366 atoms): 496 to 936 s each on 16 vCPUs (Intel Xeon)."]}